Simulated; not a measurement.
{"formula": "Al17O21N3", "space_group": "P1", "property": "point defect", "of": {"defect": "N vacancy", "site": ["N", "1a", 0.8615, 0.0944, 0.8359]}, "method": {"name": "DD-RSH-CAM supercell at one k-point, with the atoms held where r²SCAN left them after a search in PBEsol, and corrected for its size", "program": "VASP 6.6.1, with our DFT code for the band gap and the permittivities, and pydefect 0.10.1 for the correction", "known_error": "Seven anion vacancies' levels were 0.2 eV from measured ones on average."}, "notes": ["The remaining notes are on the crystal's structure and ground state.", "The gap in r²SCAN is typically 20 to 30% too narrow, by our tests."], "caution": "Some of these results are doubtful; see the notes after them.", "values": {"stable_charges": null, "transition_levels": null}, "structure": {"cell": {"a": 5.656, "b": 7.923, "c": 9.643, "alpha": 66.24, "beta": 73, "gamma": 89.6}, "sites": [["Al", "1a", 0, 0, 0], ["Al", "1a", 0.0035, 0.9971, 0.5058], ["Al", "1a", 0.0824, 0.7012, 0.8335], ["Al", "1a", 0.1705, 0.1707, 0.6706], ["Al", "1a", 0.1809, 0.6571, 0.1637], ["Al", "1a", 0.2632, 0.6252, 0.5082], ["Al", "1a", 0.3358, 0.3366, 0.8489], ["Al", "1a", 0.3517, 0.3309, 0.3306], ["Al", "1a", 0.419, 0.0327, 0.1677], ["Al", "1a", 0.5026, 0.9963, 0.5072], ["Al", "1a", 0.5951, 0.9652, 0.8413], ["Al", "1a", 0.6521, 0.6619, 0.6833], ["Al", "1a", 0.6692, 0.6589, 0.1627], ["Al", "1a", 0.744, 0.3687, 0.505], ["Al", "1a", 0.8243, 0.3295, 0.8465], ["Al", "1a", 0.8287, 0.8228, 0.3447], ["Al", "1a", 0.9233, 0.294, 0.1779], ["O", "1a", 0.0096, 0.2475, 0.0021], ["O", "1a", 0.0145, 0.2391, 0.5029], ["O", "1a", 0.1456, 0.904, 0.1723], ["O", "1a", 0.1682, 0.4164, 0.1891], ["O", "1a", 0.1678, 0.4046, 0.6833], ["O", "1a", 0.1694, 0.9242, 0.6612], ["O", "1a", 0.3206, 0.089, 0.843], ["O", "1a", 0.3272, 0.0814, 0.3427], ["O", "1a", 0.338, 0.5754, 0.8327], ["O", "1a", 0.3429, 0.5828, 0.3256], ["O", "1a", 0.4944, 0.7577, 0.0202], ["O", "1a", 0.504, 0.2407, 0.9958], ["O", "1a", 0.6619, 0.4175, 0.6837], ["O", "1a", 0.6679, 0.4205, 0.1813], ["O", "1a", 0.6804, 0.9111, 0.6662], ["O", "1a", 0.6897, 0.9046, 0.1726], ["O", "1a", 0.8415, 0.0676, 0.3468], ["O", "1a", 0.8399, 0.5764, 0.8219], ["O", "1a", 0.8477, 0.5951, 0.326], ["O", "1a", 0.9982, 0.7589, 0.5003], ["O", "1a", 1.0001, 0.7455, 0.0138], ["N", "1a", 0.4823, 0.2355, 0.5063], ["N", "1a", 0.5239, 0.7585, 0.506], ["N", "1a", 0.8615, 0.0944, 0.8359]], "relaxed_in": "r²SCAN", "starting_structure": "a calculated one from the Materials Project"}, "ground_state": {"method": "r²SCAN", "program": "our DFT code", "energy_above_hull_meV_per_atom": 52, "magnetic_order": "none"}, "notes_on_the_results": {"notes": ["Charges from +3 to −1 were calculated, in a supercell of 82 atoms whose images lie 9.6 Å apart. There, at one mean-value k-point, away from Γ, VASP relaxed 13 defect structures with PBEsol, and then, with r²SCAN, the best at each charge that the defect held. A relaxation stops, often at its first step in the second functional, once it is predicted to gain under 4 meV more in the first or 8 meV in the second, and that gain is counted. One that runs out of steps may have up to 50 meV left. The size correction (after Kumagai and Oba) uses a static permittivity of 8.9 to 9.5 by axis. Of three sites it is on the one that is lowest at a charge of +3, by 0.21 and 0.27 eV in PBEsol. Its other charges were started only there, and on another site its levels may differ.", "VASP then ran DD-RSH-CAM on five of the defect's structures and on the perfect cell, with the atoms held. Those are the states that were stable in r²SCAN or might become so, and the hybrid hasn't tested any other charge. The valence-band top is the perfect cell's highest level, moved by r²SCAN's step from its k-point to the true top, and the gap of 7.5 eV is DD-RSH-CAM's by our DFT code. DD-RSH-CAM's share of exact exchange falls from 100% at short range to 32% at long range, which is the inverse of the crystal's electronic permittivity, and is half way between at 0.3 Å.", "Its levels in DD-RSH-CAM aren't settled, since not every run finished soundly.", "Counting from the valence-band top, the study from r²SCAN's energies, in HSE06's gap of 5.9 eV, has (+3/+2) at 1.36 eV; (+2/+1) at 1.82 eV; (+1/0) at 5.45 eV; (0/−1) at 5.79 eV. That puts (+3/+2) 4.51 eV, (+2/+1) 4.05 eV, (+1/0) 0.42 eV and (0/−1) 0.08 eV below HSE06's conduction-band bottom.", "These further numbers aren't settled. By DD-RSH-CAM's own states, at +3, +2, +1 and 0, (+3/+2) lies 2.54 eV above the valence-band top, (+2/+1) lies 2.89 eV above the valence-band top and (+1/0) lies 0.96 eV below the conduction-band bottom."]}, "run_times": {"this_property": ["Our DFT code, r²SCAN DFPT permittivity and Born charges with their ground state (41 atoms, 36 k-points, further k-points of its own for the field's response): 34 s on 16 vCPUs (AMD EPYC).", "Our DFT code, RPA@r²SCAN dielectric matrix at one q-point with its ground state (41 atoms, 2 k-points, 1,565 empty bands, 150 eV screening cutoff): 59 s on 16 vCPUs (AMD EPYC).", "Our DFT code, DD-RSH-CAM single point (41 atoms, 16 k-points): 2.7 min on 16 vCPUs (Intel Xeon).", "Our DFT code, DD-RSH-CAM's screened stand-in single point with band energies (41 atoms, 16 k-points, bands at 2 k-points): 3.5 min on 16 vCPUs (AMD EPYC).", "Our DFT code, r²SCAN single point (41 atoms, 36 k-points): 31 s on 4 vCPUs (Intel Xeon 6975P-C).", "Our DFT code, HSE06 single point with band energies (41 atoms, 16 k-points, bands at 2 k-points): 3.2 min on 16 vCPUs (AMD EPYC).", "Our DFT code, r²SCAN single point with band energies (41 atoms, 54 k-points, bands at 4 k-points): 38 s on 4 vCPUs (AMD EPYC 9R45).", "Our DFT code, r²SCAN DFPT Γ-point phonons, permittivity and Born charges with their ground state (41 atoms, 36 k-points, further k-points of its own for the field's response): 2.4 min on 16 vCPUs (AMD EPYC).", "pydefect, finite-size charge corrections, 17 runs: 2 to 3 s each on 4 vCPUs, summing to 40 s.", "Its runs, timed or not, include those on the perfect crystal, and the semilocal search for the defect's structures."]}}